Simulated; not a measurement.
{"formula": "Mg4In3Bi", "space_group": "Pmma", "property": "orbital make-up of the electronic states", "method": {"name": "r²SCAN, with Löwdin's projections of the states", "program": "our DFT code", "known_error": "In our tests on 61 crystals, our DFT code and VASP agreed within 0.05 eV on a centre and 1 point on a share nine times in ten, but another choice of orbitals often changes a share by 10 to 60% of itself, and typically moves a centre by 0.1 eV, or by 0.3 for an early metal's d and 0.7 for a metal's p."}, "notes": ["Our DFT code projects the states on free atoms' orbitals, made orthogonal by Löwdin's method, and our own script averages over energy, so counts and shares are approximate.", "A shell's centre is the mean energy of the middle 80% of its filled states, over all its element's atoms, and its marks are the means around their 10% and 90% points. Its count includes its share of the bonds, so a formally empty shell has one too.", "Energies are from the Fermi level, and states are counted down to −17 eV. A shell may have gaps between its marks, so its centre is a mean and needn't be a level. Weight in a distant band can pull a mark far out, and the centre too.", "Densities of states are of both spins, and are converged to about 5%, except beside narrow peaks and in dips. Those at the Fermi level are averaged over about 0.1 eV, so beside a steep edge they take in its tail.", "The rest of the states lies in shells that aren't named, such as most elements' outer s, or in no orbital, as between the atoms. Most metals' empty p shells aren't projected on, so their neighbours' counts and shares take in part of that weight.", "These states are calculated without spin–orbit coupling, which would split Bi 6p and In 5p."], "structure": {"cell": {"a": 10.435, "b": 6.735, "c": 5.446}, "sites": [["Mg", "4g", 0, 0.2406, 0], ["Mg", "4k", 0.25, 0.2418, 0.3696], ["In", "2c", 0, 0, 0.5], ["In", "2e", 0.25, 0, 0.8727], ["In", "2f", 0.25, 0.5, 0.892], ["Bi", "2d", 0, 0.5, 0.5]], "relaxed_in": "r²SCAN", "starting_structure": "a calculated one from the Alexandria database"}, "values": {"filled_shells": {"In 5s": {"electrons_per_atom": 1.6, "centre_eV": -5.29, "lower_mark_eV": -7.9, "upper_mark_eV": -1.2}, "In 5p": {"electrons_per_atom": 2.7, "centre_eV": -2.96, "lower_mark_eV": -6.9, "upper_mark_eV": -0.6}, "Bi 6s": {"electrons_per_atom": 1.9, "centre_eV": -11.17, "lower_mark_eV": -12.0, "upper_mark_eV": -4.3}, "Bi 6p": {"electrons_per_atom": 3.8, "centre_eV": -3.33, "lower_mark_eV": -6.2, "upper_mark_eV": -1.0}}, "states_at_the_fermi_level_per_eV_per_atom": 0.41, "mean_states_per_eV_per_atom_in_ranges_from_the_fermi_level": {"−1.5 to 0 eV": 0.37, "−0.3 to 0 eV": 0.41, "0 to 0.3 eV": 0.4, "0 to 1.5 eV": 0.43}, "shares_at_the_fermi_level_percent": {"In 5p": 42, "Bi 6p": 12, "In 5s": 11, "Bi 6s": 1, "the rest": 33}, "states_at_the_fermi_level_per_eV_per_atom_of_its_element": {"In 5s": 0.12, "In 5p": 0.47, "Bi 6s": 0.039, "Bi 6p": 0.4}}, "ground_state": {"method": "r²SCAN", "program": "our DFT code", "energy_above_hull_meV_per_atom": 98, "magnetic_order": "none"}, "notes_on_the_results": {"notes": ["Within 1.5 eV of the Fermi level the density of states, per eV and atom and averaged over about 0.1 eV, is highest (0.49) at +1.25 eV. Within 1.5 eV of the Fermi level it is lowest (0.29) at −0.75 eV."]}, "run_times": {"this_property": ["Our DFT code, r²SCAN single point with density of states (16 atoms, 168 k-points, 840-point k-mesh for the density of states): 86 s on 16 vCPUs (Intel Xeon)."]}}